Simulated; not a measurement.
{"formula": "Tl6Br3ClF2", "space_group": "C2/m", "property": "spin–orbit splittings at the band edges", "method": {"name": "r²SCAN with spin–orbit coupling", "program": "dft", "known_error": "In our tests on 11 semiconductors with no atom heavier than tellurium, r²SCAN's split-off energies were typically 5% under the measured ones (in Carrier and Wei, arXiv:cond-mat/0403409), while its gaps are usually too narrow, and its spin splittings have had only one test against measurement (Sakano et al., arXiv:1205.3005)."}, "notes": ["The bands, and so the gap, were made self-consistent with spin–orbit coupling, with no atom moved.", "The crystal has an inversion, which with time reversal keeps every level twofold, so no band's spins are split.", "Coordinates of k are in the reciprocal axes of the conventional cell.", "The remaining notes are on the crystal's structure and ground state.", "Without spin–orbit coupling, the gap in r²SCAN+rVV10 of a halide of Tl or Pb is typically about 10% too narrow.", "With spin–orbit coupling a gap in r²SCAN+rVV10 is usually too narrow, so it needn't be nearer the real one than the gap without."], "structure": {"cell": {"a": 7.435, "b": 13.24, "c": 7.597, "beta": 110.29}, "sites": [["Tl", "4i", 0.2034, 0, 0.7013], ["Tl", "8j", 0.2434, 0.1817, 0.2905], ["Br", "2a", 0, 0, 0], ["Br", "4g", 0, 0.3507, 0], ["Cl", "2d", 0, 0.5, 0.5], ["F", "4h", 0, 0.1797, 0.5]], "relaxed_in": "r²SCAN+rVV10", "starting_structure": "a calculated one from the Alexandria database"}, "values": {"r²SCAN_gap_without_the_coupling_eV": 2.06, "r²SCAN_gap_with_the_coupling_eV": 1.85, "valence_top_at": "Γ", "conduction_bottom_at": "zone-boundary point k = (0.5, 0.5, −0.5)", "valence_spin_splitting_meV": 0, "valence_spin_splitting_coefficient_α_eV_Å": 0, "conduction_spin_splitting_meV": 0, "conduction_spin_splitting_coefficient_α_eV_Å": 0}, "ground_state": {"method": "r²SCAN+rVV10", "program": "dft", "energy_above_hull_meV_per_atom": 63, "magnetic_order": "none"}, "notes_on_the_results": {"notes": ["Without the coupling, neither edge is a threefold level that lies clear of the other bands, so no split-off energy is given."]}, "run_times": {"this_property": ["r²SCAN single point, 2 runs (12 atoms): 4 s (3×3×3 k-mesh) and 9 s (5×5×5 k-mesh) on 4 vCPUs (AMD EPYC).", "r²SCAN single point with band energies (12 atoms, 3×3×3 k-mesh, bands at 77 k-points): 9 s on 16 vCPUs (Intel Xeon).", "r²SCAN single point with band energies (12 atoms, 3×3×3 k-mesh, bands at 18 k-points): 5 s on 4 vCPUs (AMD EPYC).", "r²SCAN+SOC single point with band energies (12 atoms, 3×3×3 k-mesh, with a search for the band edges over many further k-points): 6 s on 16 vCPUs (AMD EPYC).", "Together these used 5.2 vCPU-minutes."]}}